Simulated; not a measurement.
{"material": "amorphous Si₀.₆Zr₀.₄O₁.₄₅N₀.₃₆ on GaN", "family": "amorphous insulators on GaN and silicon carbide", "design": {"channel": "GaN", "host": "Si", "guest": "Zr", "share": 0.4, "nitrogen": 0.2}, "what": "one periodic stack of amorphous Si₀.₆Zr₀.₄O₁.₄₅N₀.₃₆ and GaN(0001), with two interfaces", "formula": "Ga120Zr16H18N136O65Si24", "method": "Quenched from the melt with the learned potential PET-MAD, and partly relaxed in r²SCAN with the channel's inner planes held. The barriers use this stack's line-up, HSE06 edges for the channel, and dielectric-dependent PBE0 edges for the vibrating glass. The channel is two mirrored halves, whose backs are capped with hydrogen and face each other across a gap.", "check_against_measurements": {"summary": "Barriers for holes were compared with 18 photoemission values from three groups, mostly of simple oxides on GaN. A change of insulator within one group's values was 0.63 eV off, against 1.03 eV for predicting no change, but among the metal oxides alone it was hardly better than predicting no change. Barriers for electrons failed the same check (1.6 eV off, no better than no change), and oxynitrides, the interface's own dipole and the other properties are unchecked.", "properties": {"barrier for holes": {"bar": "missed, with an error in a change of 0.63 eV, where 0.5 was allowed and predicting no change gives 1.03", "least_change_taken_as_resolved": "0.65 eV"}}, "failed": {"barrier for electrons": "an error in a change of 1.63 eV, against a bar of 0.50 and 1.60 for predicting no change"}}, "known_limit": "Against 12 measured cases on GaN and SiC, ten of this method's conduction edges were within about 0.8 eV, as often high as low. MgO's was about 3 eV too low, and that of an oxide of Al and Ti 1.5 eV too high. So a change in the barrier for electrons between insulators was no better than predicting none.", "caveats": ["By our own rule, a cell is partly crystallised if its cations' strongest Bragg peak is over half a perfect crystal's. Glassy ones have 0.15 to 0.4 of it, and some lie between.", "The hybrid's gaps of these glasses can miss those of real films by about 2 eV either way. Silica's is 9.9 eV against a measured 8.9 (Afanas'ev and Stesmans, 2000), and MgO's barriers on GaN are 2.3 eV for holes and 0.1 for electrons, against a measured 1.2 and 2.8 (Supardan and colleagues, 2019)."], "against_photoemission": "This very pair wasn't compared. In the check's SiO₂ on GaN, the barrier for holes is within 0.1 eV of the median of 2 series of measurements (whose values span 1.2 eV). Nitrogen moves the valence edge, and this design may miss by another amount.", "quench_ps": 13.8, "partly_crystallised": false, "strongest_bragg_peak_of_the_cations": 0.223, "barriers_ev": {"electrons": 2.83, "holes": -0.103}, "r2scan_gap_at_one_k_point_ev": 1.422, "largest_force_left_ev_angstrom": 0.108, "structure_from_learned_potential": {"lattice_angstrom": [[9.567, 5.524, 0.0], [-9.567, 5.524, 0.0], [0.0, 0.0, 46.945]], "sites_fractional": [["Ga", 0.0, 0.5032, 0.5955], ["Ga", 0.1715, 0.8367, 0.5957], ["Ga", 0.0057, 0.0102, 0.5997], ["Ga", 0.1713, 0.3353, 0.5923], ["Ga", 0.3368, 0.6679, 0.5964], ["Ga", 0.3351, 0.166, 0.5978], ["Ga", 0.5041, 0.5128, 0.5997], ["Ga", 0.6757, 0.836, 0.5984], ["Ga", 0.5103, 0.0103, 0.6009], ["Ga", 0.6753, 0.3363, 0.5949], ["Ga", 0.8318, 0.6649, 0.6004], ["Ga", 0.8309, 0.1661, 0.5925], ["N", 0.17, 0.6688, 0.5836], ["N", 0.3388, 0.0026, 0.5841], ["N", 0.1725, 0.1672, 0.5827], ["N", 0.3375, 0.5058, 0.5817], ["N", 0.5052, 0.8383, 0.5869], ["N", 0.5029, 0.3388, 0.5871], ["N", 0.6719, 0.67, 0.5838], ["N", 0.8386, 0.9999, 0.582], ["N", 0.6639, 0.1667, 0.5812], ["N", 0.8388, 0.5077, 0.582], ["N", 0.0016, 0.8366, 0.5869], ["N", 0.0018, 0.3369, 0.5837], ["Ga", 0.1673, 0.667, 0.5418], ["Ga", 0.3351, 0.0008, 0.5425], ["Ga", 0.1667, 0.1647, 0.5417], ["Ga", 0.3354, 0.5019, 0.5412], ["Ga", 0.5019, 0.8352, 0.5435], ["Ga", 0.4999, 0.3346, 0.5433], ["Ga", 0.6677, 0.6671, 0.5428], ["Ga", 0.834, 0.9984, 0.5417], ["Ga", 0.6649, 0.1658, 0.541], ["Ga", 0.834, 0.502, 0.5415], ["Ga", 0.9988, 0.8334, 0.5436], ["Ga", 0.9998, 0.3341, 0.5414], ["N", 0.0, 0.5, 0.5287], ["N", 0.1667, 0.8333, 0.5287], ["N", 0.0, 0.0, 0.5287], ["N", 0.1667, 0.3333, 0.5287], ["N", 0.3333, 0.6667, 0.5287], ["N", 0.3333, 0.1667, 0.5287], ["N", 0.5, 0.5, 0.5287], ["N", 0.6667, 0.8333, 0.5287], ["N", 0.5, 0.0, 0.5287], ["N", 0.6667, 0.3333, 0.5287], ["N", 0.8333, 0.6667, 0.5287], ["N", 0.8333, 0.1667, 0.5287], ["Ga", 0.0, 0.5, 0.487], ["Ga", 0.1667, 0.8333, 0.487], ["Ga", 0.0, 0.0, 0.487], ["Ga", 0.1667, 0.3333, 0.487], ["Ga", 0.3333, 0.6667, 0.487], ["Ga", 0.3333, 0.1667, 0.487], ["Ga", 0.5, 0.5, 0.487], ["Ga", 0.6667, 0.8333, 0.487], ["Ga", 0.5, 0.0, 0.487], ["Ga", 0.6667, 0.3333, 0.487], ["Ga", 0.8333, 0.6667, 0.487], ["Ga", 0.8333, 0.1667, 0.487], ["N", 0.1667, 0.6667, 0.4734], ["N", 0.3333, 1.0, 0.4734], ["N", 0.1667, 0.1667, 0.4734], ["N", 0.3333, 0.5, 0.4734], ["N", 0.5, 0.8333, 0.4734], ["N", 0.5, 0.3333, 0.4734], ["N", 0.6667, 0.6667, 0.4734], ["N", 0.8333, 1.0, 0.4734], ["N", 0.6667, 0.1667, 0.4734], ["N", 0.8333, 0.5, 0.4734], ["N", 0.0, 0.8333, 0.4734], ["N", 1.0, 0.3333, 0.4734], ["Ga", 0.1667, 0.6667, 0.4317], ["Ga", 0.3333, 1.0, 0.4317], ["Ga", 0.1667, 0.1667, 0.4317], ["Ga", 0.3333, 0.5, 0.4317], ["Ga", 0.5, 0.8333, 0.4317], ["Ga", 0.5, 0.3333, 0.4317], ["Ga", 0.6667, 0.6667, 0.4317], ["Ga", 0.8333, 1.0, 0.4317], ["Ga", 0.6667, 0.1667, 0.4317], ["Ga", 0.8333, 0.5, 0.4317], ["Ga", 0.0, 0.8333, 0.4317], ["Ga", 1.0, 0.3333, 0.4317], ["N", 0.0, 0.5, 0.4181], ["N", 0.1667, 0.8333, 0.4181], ["N", 0.0, 0.0, 0.4181], ["N", 0.1667, 0.3333, 0.4181], ["N", 0.3333, 0.6667, 0.4181], ["N", 0.3333, 0.1667, 0.4181], ["N", 0.5, 0.5, 0.4181], ["N", 0.6667, 0.8333, 0.4181], ["N", 0.5, 0.0, 0.4181], ["N", 0.6667, 0.3333, 0.4181], ["N", 0.8333, 0.6667, 0.4181], ["N", 0.8333, 0.1667, 0.4181], ["Ga", 0.0, 0.5, 0.3764], ["Ga", 0.1667, 0.8333, 0.3764], ["Ga", 0.0, 0.0, 0.3764], ["Ga", 0.1667, 0.3333, 0.3764], ["Ga", 0.3333, 0.6667, 0.3764], ["Ga", 0.3333, 0.1667, 0.3764], ["Ga", 0.5, 0.5, 0.3764], ["Ga", 0.6667, 0.8333, 0.3764], ["Ga", 0.5, 0.0, 0.3764], ["Ga", 0.6667, 0.3333, 0.3764], ["Ga", 0.8333, 0.6667, 0.3764], ["Ga", 0.8333, 0.1667, 0.3764], ["N", 0.1667, 0.6667, 0.3627], ["N", 0.3333, 1.0, 0.3627], ["N", 0.1667, 0.1667, 0.3627], ["N", 0.3333, 0.5, 0.3627], ["N", 0.5, 0.8333, 0.3627], ["N", 0.5, 0.3333, 0.3627], ["N", 0.6667, 0.6667, 0.3627], ["N", 0.8333, 1.0, 0.3627], ["N", 0.6667, 0.1667, 0.3627], ["N", 0.8333, 0.5, 0.3627], ["N", 0.0, 0.8333, 0.3627], ["N", 1.0, 0.3333, 0.3627], ["H", 0.3333, 1.0, 0.341], ["H", 0.1667, 0.1667, 0.341], ["H", 0.3333, 0.5, 0.341], ["H", 0.5, 0.8333, 0.341], ["H", 0.6667, 0.6667, 0.341], ["H", 0.6667, 0.1667, 0.341], ["H", 0.8333, 0.5, 0.341], ["H", 0.0, 0.8333, 0.341], ["H", 1.0, 0.3333, 0.341], ["Ga", 0.9932, 0.4986, 0.999], ["Ga", 0.1624, 0.83, 1.0], ["Ga", 0.9976, 0.9988, 0.0003], ["Ga", 0.1653, 0.3384, 0.0003], ["Ga", 0.3311, 0.6614, 0.0003], ["Ga", 0.3292, 0.1636, 0.0072], ["Ga", 0.5036, 0.4979, 0.0008], ["Ga", 0.6646, 0.8328, 0.0033], ["Ga", 0.498, 0.9959, 1.0], ["Ga", 0.6606, 0.3261, 0.9983], ["Ga", 0.8301, 0.6694, 0.0006], ["Ga", 0.8324, 0.1676, 0.9995], ["N", 0.1633, 0.6632, 0.0128], ["N", 0.3304, 0.9966, 0.0136], ["N", 0.1644, 0.1695, 0.0135], ["N", 0.3353, 0.4965, 0.0138], ["N", 0.4948, 0.8302, 0.0149], ["N", 0.4983, 0.3267, 0.0147], ["N", 0.6647, 0.6664, 0.0149], ["N", 0.833, 0.0019, 0.0139], ["N", 0.6649, 0.1635, 0.0136], ["N", 0.8241, 0.4973, 0.0124], ["N", 0.999, 0.8336, 0.015], ["N", 0.9982, 0.3348, 0.0137], ["Ga", 0.166, 0.6658, 0.0548], ["Ga", 0.3332, 0.9978, 0.056], ["Ga", 0.1648, 0.1672, 0.0561], ["Ga", 0.3338, 0.4998, 0.0554], ["Ga", 0.499, 0.8328, 0.0559], ["Ga", 0.5019, 0.3339, 0.0563], ["Ga", 0.667, 0.6667, 0.056], ["Ga", 0.8336, 0.001, 0.0555], ["Ga", 0.6668, 0.1664, 0.055], ["Ga", 0.832, 0.4995, 0.0547], ["Ga", 0.9999, 0.8333, 0.0557], ["Ga", 0.9994, 0.3337, 0.0552], ["N", 0.0, 0.5, 0.069], ["N", 0.1667, 0.8333, 0.069], ["N", 0.0, 0.0, 0.069], ["N", 0.1667, 0.3333, 0.069], ["N", 0.3333, 0.6667, 0.069], ["N", 0.3333, 0.1667, 0.069], ["N", 0.5, 0.5, 0.069], ["N", 0.6667, 0.8333, 0.069], ["N", 0.5, 0.0, 0.069], ["N", 0.6667, 0.3333, 0.069], ["N", 0.8333, 0.6667, 0.069], ["N", 0.8333, 0.1667, 0.069], ["Ga", 0.0, 0.5, 0.1106], ["Ga", 0.1667, 0.8333, 0.1106], ["Ga", 0.0, 0.0, 0.1106], ["Ga", 0.1667, 0.3333, 0.1106], ["Ga", 0.3333, 0.6667, 0.1106], ["Ga", 0.3333, 0.1667, 0.1106], ["Ga", 0.5, 0.5, 0.1106], ["Ga", 0.6667, 0.8333, 0.1106], ["Ga", 0.5, 0.0, 0.1106], ["Ga", 0.6667, 0.3333, 0.1106], ["Ga", 0.8333, 0.6667, 0.1106], ["Ga", 0.8333, 0.1667, 0.1106], ["N", 0.1667, 0.6667, 0.1243], ["N", 0.3333, 1.0, 0.1243], ["N", 0.1667, 0.1667, 0.1243], ["N", 0.3333, 0.5, 0.1243], ["N", 0.5, 0.8333, 0.1243], ["N", 0.5, 0.3333, 0.1243], ["N", 0.6667, 0.6667, 0.1243], ["N", 0.8333, 1.0, 0.1243], ["N", 0.6667, 0.1667, 0.1243], ["N", 0.8333, 0.5, 0.1243], ["N", 0.0, 0.8333, 0.1243], ["N", 1.0, 0.3333, 0.1243], ["Ga", 0.1667, 0.6667, 0.166], ["Ga", 0.3333, 1.0, 0.166], ["Ga", 0.1667, 0.1667, 0.166], ["Ga", 0.3333, 0.5, 0.166], ["Ga", 0.5, 0.8333, 0.166], ["Ga", 0.5, 0.3333, 0.166], ["Ga", 0.6667, 0.6667, 0.166], ["Ga", 0.8333, 1.0, 0.166], ["Ga", 0.6667, 0.1667, 0.166], ["Ga", 0.8333, 0.5, 0.166], ["Ga", 0.0, 0.8333, 0.166], ["Ga", 1.0, 0.3333, 0.166], ["N", 0.0, 0.5, 0.1796], ["N", 0.1667, 0.8333, 0.1796], ["N", 0.0, 0.0, 0.1796], ["N", 0.1667, 0.3333, 0.1796], ["N", 0.3333, 0.6667, 0.1796], ["N", 0.3333, 0.1667, 0.1796], ["N", 0.5, 0.5, 0.1796], ["N", 0.6667, 0.8333, 0.1796], ["N", 0.5, 0.0, 0.1796], ["N", 0.6667, 0.3333, 0.1796], ["N", 0.8333, 0.6667, 0.1796], ["N", 0.8333, 0.1667, 0.1796], ["Ga", 0.0, 0.5, 0.2213], ["Ga", 0.1667, 0.8333, 0.2213], ["Ga", 0.0, 0.0, 0.2213], ["Ga", 0.1667, 0.3333, 0.2213], ["Ga", 0.3333, 0.6667, 0.2213], ["Ga", 0.3333, 0.1667, 0.2213], ["Ga", 0.5, 0.5, 0.2213], ["Ga", 0.6667, 0.8333, 0.2213], ["Ga", 0.5, 0.0, 0.2213], ["Ga", 0.6667, 0.3333, 0.2213], ["Ga", 0.8333, 0.6667, 0.2213], ["Ga", 0.8333, 0.1667, 0.2213], ["N", 0.1667, 0.6667, 0.2349], ["N", 0.3333, 1.0, 0.2349], ["N", 0.1667, 0.1667, 0.2349], ["N", 0.3333, 0.5, 0.2349], ["N", 0.5, 0.8333, 0.2349], ["N", 0.5, 0.3333, 0.2349], ["N", 0.6667, 0.6667, 0.2349], ["N", 0.8333, 1.0, 0.2349], ["N", 0.6667, 0.1667, 0.2349], ["N", 0.8333, 0.5, 0.2349], ["N", 0.0, 0.8333, 0.2349], ["N", 1.0, 0.3333, 0.2349], ["H", 0.3333, 1.0, 0.2567], ["H", 0.1667, 0.1667, 0.2567], ["H", 0.3333, 0.5, 0.2567], ["H", 0.5, 0.8333, 0.2567], ["H", 0.6667, 0.6667, 0.2567], ["H", 0.6667, 0.1667, 0.2567], ["H", 0.8333, 0.5, 0.2567], ["H", 0.0, 0.8333, 0.2567], ["H", 1.0, 0.3333, 0.2567], ["N", 0.0085, 0.066, 0.6384], ["Zr", 0.6637, 0.6518, 0.6653], ["O", 0.3584, 0.4447, 0.9248], ["O", 0.4025, 0.9131, 0.8322], ["O", 0.6604, 0.5968, 0.7888], ["O", 0.5569, 0.4727, 0.9659], ["O", 0.9767, 0.9524, 0.8584], ["O", 0.7355, 0.8523, 0.6372], ["O", 0.9282, 0.9972, 0.7334], ["O", 0.956, 0.4974, 0.7378], ["O", 0.8887, 0.7288, 0.7584], ["N", 0.4175, 0.1585, 0.9256], ["O", 0.6928, 0.3688, 0.8573], ["Si", 0.0133, 0.8541, 0.9495], ["O", 0.8307, 0.8662, 0.7966], ["Zr", 0.7572, 0.7946, 0.9294], ["O", 0.172, 0.3795, 0.8015], ["O", 0.648, 0.1186, 0.7093], ["Si", 0.0308, 0.1664, 0.7299], ["O", 0.0099, 0.5525, 0.6377], ["O", 0.8595, 0.1878, 0.96], ["Zr", 0.9969, 0.1576, 0.9371], ["O", 0.813, 0.0035, 0.9123], ["O", 0.1391, 0.8368, 0.9614], ["Si", 0.2404, 0.3968, 0.7698], ["Zr", 0.7359, 0.9956, 0.7185], ["Si", 0.8332, 0.4815, 0.6491], ["O", 0.6255, 0.9021, 0.8129], ["O", 0.2698, 0.6178, 0.6382], ["N", 0.9447, 0.4881, 0.892], ["O", 0.1468, 0.2474, 0.7536], ["Si", 0.0717, 0.4481, 0.8917], ["Si", 0.4641, 0.7734, 0.8836], ["O", 0.9111, 0.683, 0.8121], ["Si", 0.5128, 0.4586, 0.796], ["O", 0.6462, 0.2625, 0.9592], ["O", 0.6448, 0.3732, 0.7289], ["Zr", 0.6957, 0.1669, 0.6665], ["O", 0.1264, 0.6675, 0.7892], ["Si", 0.8414, 0.0195, 0.6472], ["N", 0.9314, 0.4469, 0.821], ["Zr", 0.2993, 0.1438, 0.8916], ["O", 0.88, 0.1249, 0.799], ["Si", 0.1924, 0.8414, 0.7019], ["O", 0.2392, 0.9552, 0.8706], ["O", 0.399, 0.4266, 0.7713], ["Zr", 0.9925, 0.2972, 0.8223], ["Si", 0.6654, 0.993, 0.9021], ["N", 0.0115, 0.0047, 0.96], ["Zr", 0.143, 0.6311, 0.7484], ["O", 0.6527, 0.1254, 0.9154], ["Si", 0.2764, 0.8448, 0.8547], ["O", 0.9823, 0.2999, 0.9106], ["O", 0.7855, 0.6177, 0.699], ["Si", 0.7611, 0.9649, 0.7916], ["O", 0.9451, 0.1723, 0.8574], ["O", 0.2793, 0.4202, 0.6779], ["O", 0.1475, 0.4347, 0.8629], ["O", 0.8534, 0.7303, 0.9627], ["Si", 0.0187, 0.6206, 0.8153], ["O", 0.6438, 0.8302, 0.9638], ["O", 0.9529, 0.4835, 0.961], ["O", 0.2959, 0.1146, 0.6387], ["Zr", 0.7033, 0.3212, 0.8158], ["Si", 0.3429, 1.0, 0.6509], ["O", 0.5414, 0.3324, 0.8013], ["Si", 0.6813, 0.4466, 0.6987], ["N", 0.7793, 0.3889, 0.6802], ["O", 0.1064, 0.1356, 0.9008], ["O", 0.9084, 0.2079, 0.7294], ["N", 0.5962, 0.9317, 0.8692], ["O", 0.2277, 0.8308, 0.7346], ["Si", 0.2717, 0.5061, 0.9406], ["N", 0.4887, 0.5773, 0.6363], ["O", 0.1603, 0.3615, 0.96], ["Zr", 0.7853, 0.3099, 0.7373], ["O", 0.4322, 0.3426, 0.883], ["Si", 0.5343, 0.1192, 0.9403], ["O", 0.2384, 0.5209, 0.7522], ["N", 0.7949, 0.6075, 0.6392], ["N", 0.5424, 0.8303, 0.9163], ["O", 0.695, 0.9472, 0.7601], ["Zr", 0.5298, 0.421, 0.9258], ["Si", 0.324, 0.5007, 0.6484], ["Zr", 0.8445, 0.3557, 0.9319], ["O", 0.4447, 0.6303, 0.8724], ["O", 0.1182, 0.7296, 0.8431], ["O", 0.2043, 0.2078, 0.853], ["Si", 0.7933, 0.4757, 0.8805], ["O", 0.1085, 0.1723, 0.7002], ["Si", 0.0465, 0.1159, 0.8663], ["O", 0.3164, 0.7719, 0.8799], ["Zr", 0.8849, 0.8008, 0.7208], ["O", 0.2194, 0.8325, 0.6362], ["N", 0.4881, 0.9687, 0.9597], ["Zr", 0.3414, 0.4329, 0.8588], ["Zr", 0.183, 0.2064, 0.6628], ["O", 0.7635, 0.3399, 0.6288], ["O", 0.3122, 0.9828, 0.6844], ["O", 0.7123, 0.4219, 0.9121], ["Si", 0.4941, 0.819, 0.9508], ["O", 0.713, 0.8041, 0.7], ["N", 0.8097, 0.07, 0.678], ["Zr", 0.9946, 0.7998, 0.8743], ["O", 0.449, 0.4851, 0.8249], ["O", 0.1923, 0.54, 0.9154], ["Si", 0.1641, 0.672, 0.6533], ["O", 0.6392, 0.623, 0.9128], ["O", 0.5592, 0.4485, 0.6796], ["Si", 0.8215, 0.7195, 0.7894], ["O", 0.2153, 0.355, 0.6302], ["N", 0.3587, 0.6582, 0.9604], ["O", 0.0574, 0.8641, 0.6996], ["N", 0.1667, 0.6903, 0.6872], ["N", 0.9667, 0.8329, 0.9149], ["O", 0.6561, 0.1386, 0.831], ["N", 0.5042, 0.0443, 0.6406], ["Si", 0.5742, 0.9749, 0.8355], ["O", 0.7448, 0.2728, 0.7762], ["O", 0.8204, 0.6275, 0.8701], ["O", 0.7815, 0.1086, 0.6288]]}, "structure_after_r2scan": {"lattice_angstrom": [[9.567, 5.524, 0.0], [-9.567, 5.524, 0.0], [0.0, 0.0, 46.945]], "sites_fractional": [["Ga", 0.0005, 0.5034, 0.5958], ["Ga", 0.172, 0.8367, 0.5958], ["Ga", 0.0061, 0.0105, 0.6003], ["Ga", 0.1714, 0.3349, 0.5928], ["Ga", 0.3373, 0.6674, 0.5967], ["Ga", 0.3354, 0.1659, 0.5982], ["Ga", 0.5042, 0.5129, 0.6], ["Ga", 0.6763, 0.8359, 0.5988], ["Ga", 0.5102, 0.0099, 0.601], ["Ga", 0.6756, 0.3362, 0.5952], ["Ga", 0.8322, 0.6646, 0.6007], ["Ga", 0.8311, 0.1657, 0.5931], ["N", 0.1706, 0.6688, 0.5837], ["N", 0.3389, 0.0027, 0.5841], ["N", 0.1729, 0.1674, 0.583], ["N", 0.3374, 0.5054, 0.5819], ["N", 0.5057, 0.8378, 0.5869], ["N", 0.5034, 0.3386, 0.5871], ["N", 0.6723, 0.6701, 0.584], ["N", 0.839, 0.0001, 0.5823], ["N", 0.6649, 0.167, 0.5815], ["N", 0.8393, 0.5073, 0.5822], ["N", 0.0024, 0.8369, 0.5869], ["N", 0.0021, 0.3369, 0.5839], ["Ga", 0.1674, 0.667, 0.5419], ["Ga", 0.3351, 0.001, 0.5426], ["Ga", 0.1668, 0.1647, 0.542], ["Ga", 0.3353, 0.5017, 0.5414], ["Ga", 0.502, 0.8351, 0.5436], ["Ga", 0.4999, 0.3346, 0.5435], ["Ga", 0.6678, 0.6672, 0.543], ["Ga", 0.8341, 0.9985, 0.5419], ["Ga", 0.665, 0.1658, 0.5413], ["Ga", 0.8341, 0.502, 0.5417], ["Ga", 0.9988, 0.8336, 0.5439], ["Ga", 0.9999, 0.3341, 0.5417], ["N", 0.0, 0.5, 0.5287], ["N", 0.1667, 0.8333, 0.5287], ["N", 0.0, 0.0, 0.5287], ["N", 0.1667, 0.3333, 0.5287], ["N", 0.3333, 0.6667, 0.5287], ["N", 0.3333, 0.1667, 0.5287], ["N", 0.5, 0.5, 0.5287], ["N", 0.6667, 0.8333, 0.5287], ["N", 0.5, 0.0, 0.5287], ["N", 0.6667, 0.3333, 0.5287], ["N", 0.8333, 0.6667, 0.5287], ["N", 0.8333, 0.1667, 0.5287], ["Ga", 0.0, 0.5, 0.487], ["Ga", 0.1667, 0.8333, 0.487], ["Ga", 0.0, 0.0, 0.487], ["Ga", 0.1667, 0.3333, 0.487], ["Ga", 0.3333, 0.6667, 0.487], ["Ga", 0.3333, 0.1667, 0.487], ["Ga", 0.5, 0.5, 0.487], ["Ga", 0.6667, 0.8333, 0.487], ["Ga", 0.5, 0.0, 0.487], ["Ga", 0.6667, 0.3333, 0.487], ["Ga", 0.8333, 0.6667, 0.487], ["Ga", 0.8333, 0.1667, 0.487], ["N", 0.1667, 0.6667, 0.4734], ["N", 0.3333, 1.0, 0.4734], ["N", 0.1667, 0.1667, 0.4734], ["N", 0.3333, 0.5, 0.4734], ["N", 0.5, 0.8333, 0.4734], ["N", 0.5, 0.3333, 0.4734], ["N", 0.6667, 0.6667, 0.4734], ["N", 0.8333, 1.0, 0.4734], ["N", 0.6667, 0.1667, 0.4734], ["N", 0.8333, 0.5, 0.4734], ["N", 0.0, 0.8333, 0.4734], ["N", 1.0, 0.3333, 0.4734], ["Ga", 0.1667, 0.6667, 0.4317], ["Ga", 0.3333, 1.0, 0.4317], ["Ga", 0.1667, 0.1667, 0.4317], ["Ga", 0.3333, 0.5, 0.4317], ["Ga", 0.5, 0.8333, 0.4317], ["Ga", 0.5, 0.3333, 0.4317], ["Ga", 0.6667, 0.6667, 0.4317], ["Ga", 0.8333, 1.0, 0.4317], ["Ga", 0.6667, 0.1667, 0.4317], ["Ga", 0.8333, 0.5, 0.4317], ["Ga", 0.0, 0.8333, 0.4317], ["Ga", 1.0, 0.3333, 0.4317], ["N", 0.0, 0.5, 0.4181], ["N", 0.1667, 0.8333, 0.4181], ["N", 0.0, 0.0, 0.4181], ["N", 0.1667, 0.3333, 0.4181], ["N", 0.3333, 0.6667, 0.4181], ["N", 0.3333, 0.1667, 0.4181], ["N", 0.5, 0.5, 0.4181], ["N", 0.6667, 0.8333, 0.4181], ["N", 0.5, 0.0, 0.4181], ["N", 0.6667, 0.3333, 0.4181], ["N", 0.8333, 0.6667, 0.4181], ["N", 0.8333, 0.1667, 0.4181], ["Ga", 0.0, 0.5, 0.3764], ["Ga", 0.1667, 0.8333, 0.3764], ["Ga", 0.0, 0.0, 0.3764], ["Ga", 0.1667, 0.3333, 0.3764], ["Ga", 0.3333, 0.6667, 0.3764], ["Ga", 0.3333, 0.1667, 0.3764], ["Ga", 0.5, 0.5, 0.3764], ["Ga", 0.6667, 0.8333, 0.3764], ["Ga", 0.5, 0.0, 0.3764], ["Ga", 0.6667, 0.3333, 0.3764], ["Ga", 0.8333, 0.6667, 0.3764], ["Ga", 0.8333, 0.1667, 0.3764], ["N", 0.1667, 0.6667, 0.3627], ["N", 0.3333, 1.0, 0.3627], ["N", 0.1667, 0.1667, 0.3627], ["N", 0.3333, 0.5, 0.3627], ["N", 0.5, 0.8333, 0.3627], ["N", 0.5, 0.3333, 0.3627], ["N", 0.6667, 0.6667, 0.3627], ["N", 0.8333, 1.0, 0.3627], ["N", 0.6667, 0.1667, 0.3627], ["N", 0.8333, 0.5, 0.3627], ["N", 0.0, 0.8333, 0.3627], ["N", 1.0, 0.3333, 0.3627], ["H", 0.3333, 1.0, 0.341], ["H", 0.1667, 0.1667, 0.341], ["H", 0.3333, 0.5, 0.341], ["H", 0.5, 0.8333, 0.341], ["H", 0.6667, 0.6667, 0.341], ["H", 0.6667, 0.1667, 0.341], ["H", 0.8333, 0.5, 0.341], ["H", 0.0, 0.8333, 0.341], ["H", 1.0, 0.3333, 0.341], ["Ga", 0.9918, 0.4969, 0.9987], ["Ga", 0.1606, 0.8286, 0.9995], ["Ga", 0.9968, 0.9978, 0.0], ["Ga", 0.1637, 0.3375, 0.0003], ["Ga", 0.3306, 0.6605, 0.0002], ["Ga", 0.3277, 0.1626, 0.0067], ["Ga", 0.5039, 0.4963, 1.0], ["Ga", 0.6634, 0.8317, 0.0028], ["Ga", 0.4975, 0.9953, 0.9995], ["Ga", 0.659, 0.3263, 0.9973], ["Ga", 0.8288, 0.6684, 0.0003], ["Ga", 0.8314, 0.1667, 0.9991], ["N", 0.1622, 0.6621, 0.0127], ["N", 0.3292, 0.9955, 0.0134], ["N", 0.1633, 0.1689, 0.0136], ["N", 0.3354, 0.4954, 0.0137], ["N", 0.4944, 0.8298, 0.0148], ["N", 0.4969, 0.3251, 0.0146], ["N", 0.6635, 0.6655, 0.0148], ["N", 0.8316, 0.0007, 0.0138], ["N", 0.6641, 0.1637, 0.0133], ["N", 0.8232, 0.4967, 0.0123], ["N", 0.998, 0.8325, 0.015], ["N", 0.9967, 0.3337, 0.0139], ["Ga", 0.1656, 0.6656, 0.0546], ["Ga", 0.333, 0.9977, 0.0557], ["Ga", 0.1647, 0.1673, 0.0559], ["Ga", 0.334, 0.4995, 0.0551], ["Ga", 0.499, 0.8329, 0.0557], ["Ga", 0.5018, 0.3338, 0.056], ["Ga", 0.6668, 0.6666, 0.0557], ["Ga", 0.8333, 0.0009, 0.0552], ["Ga", 0.6668, 0.1665, 0.0546], ["Ga", 0.8316, 0.4994, 0.0543], ["Ga", 0.9996, 0.8331, 0.0555], ["Ga", 0.999, 0.3336, 0.0551], ["N", 0.0, 0.5, 0.069], ["N", 0.1667, 0.8333, 0.069], ["N", 0.0, 0.0, 0.069], ["N", 0.1667, 0.3333, 0.069], ["N", 0.3333, 0.6667, 0.069], ["N", 0.3333, 0.1667, 0.069], ["N", 0.5, 0.5, 0.069], ["N", 0.6667, 0.8333, 0.069], ["N", 0.5, 0.0, 0.069], ["N", 0.6667, 0.3333, 0.069], ["N", 0.8333, 0.6667, 0.069], ["N", 0.8333, 0.1667, 0.069], ["Ga", 0.0, 0.5, 0.1106], ["Ga", 0.1667, 0.8333, 0.1106], ["Ga", 0.0, 0.0, 0.1106], ["Ga", 0.1667, 0.3333, 0.1106], ["Ga", 0.3333, 0.6667, 0.1106], ["Ga", 0.3333, 0.1667, 0.1106], ["Ga", 0.5, 0.5, 0.1106], ["Ga", 0.6667, 0.8333, 0.1106], ["Ga", 0.5, 0.0, 0.1106], ["Ga", 0.6667, 0.3333, 0.1106], ["Ga", 0.8333, 0.6667, 0.1106], ["Ga", 0.8333, 0.1667, 0.1106], ["N", 0.1667, 0.6667, 0.1243], ["N", 0.3333, 1.0, 0.1243], ["N", 0.1667, 0.1667, 0.1243], ["N", 0.3333, 0.5, 0.1243], ["N", 0.5, 0.8333, 0.1243], ["N", 0.5, 0.3333, 0.1243], ["N", 0.6667, 0.6667, 0.1243], ["N", 0.8333, 1.0, 0.1243], ["N", 0.6667, 0.1667, 0.1243], ["N", 0.8333, 0.5, 0.1243], ["N", 0.0, 0.8333, 0.1243], ["N", 1.0, 0.3333, 0.1243], ["Ga", 0.1667, 0.6667, 0.166], ["Ga", 0.3333, 1.0, 0.166], ["Ga", 0.1667, 0.1667, 0.166], ["Ga", 0.3333, 0.5, 0.166], ["Ga", 0.5, 0.8333, 0.166], ["Ga", 0.5, 0.3333, 0.166], ["Ga", 0.6667, 0.6667, 0.166], ["Ga", 0.8333, 1.0, 0.166], ["Ga", 0.6667, 0.1667, 0.166], ["Ga", 0.8333, 0.5, 0.166], ["Ga", 0.0, 0.8333, 0.166], ["Ga", 1.0, 0.3333, 0.166], ["N", 0.0, 0.5, 0.1796], ["N", 0.1667, 0.8333, 0.1796], ["N", 0.0, 0.0, 0.1796], ["N", 0.1667, 0.3333, 0.1796], ["N", 0.3333, 0.6667, 0.1796], ["N", 0.3333, 0.1667, 0.1796], ["N", 0.5, 0.5, 0.1796], ["N", 0.6667, 0.8333, 0.1796], ["N", 0.5, 0.0, 0.1796], ["N", 0.6667, 0.3333, 0.1796], ["N", 0.8333, 0.6667, 0.1796], ["N", 0.8333, 0.1667, 0.1796], ["Ga", 0.0, 0.5, 0.2213], ["Ga", 0.1667, 0.8333, 0.2213], ["Ga", 0.0, 0.0, 0.2213], ["Ga", 0.1667, 0.3333, 0.2213], ["Ga", 0.3333, 0.6667, 0.2213], ["Ga", 0.3333, 0.1667, 0.2213], ["Ga", 0.5, 0.5, 0.2213], ["Ga", 0.6667, 0.8333, 0.2213], ["Ga", 0.5, 0.0, 0.2213], ["Ga", 0.6667, 0.3333, 0.2213], ["Ga", 0.8333, 0.6667, 0.2213], ["Ga", 0.8333, 0.1667, 0.2213], ["N", 0.1667, 0.6667, 0.2349], ["N", 0.3333, 1.0, 0.2349], ["N", 0.1667, 0.1667, 0.2349], ["N", 0.3333, 0.5, 0.2349], ["N", 0.5, 0.8333, 0.2349], ["N", 0.5, 0.3333, 0.2349], ["N", 0.6667, 0.6667, 0.2349], ["N", 0.8333, 1.0, 0.2349], ["N", 0.6667, 0.1667, 0.2349], ["N", 0.8333, 0.5, 0.2349], ["N", 0.0, 0.8333, 0.2349], ["N", 1.0, 0.3333, 0.2349], ["H", 0.3333, 1.0, 0.2567], ["H", 0.1667, 0.1667, 0.2567], ["H", 0.3333, 0.5, 0.2567], ["H", 0.5, 0.8333, 0.2567], ["H", 0.6667, 0.6667, 0.2567], ["H", 0.6667, 0.1667, 0.2567], ["H", 0.8333, 0.5, 0.2567], ["H", 0.0, 0.8333, 0.2567], ["H", 1.0, 0.3333, 0.2567], ["N", 0.0103, 0.0659, 0.6391], ["Zr", 0.6648, 0.6526, 0.6657], ["O", 0.3578, 0.435, 0.9283], ["O", 0.392, 0.8901, 0.831], ["O", 0.6614, 0.6092, 0.7839], ["O", 0.5666, 0.4697, 0.9662], ["O", 0.9731, 0.9475, 0.858], ["O", 0.7361, 0.8527, 0.6374], ["O", 0.9292, 0.9979, 0.7333], ["O", 0.9568, 0.4994, 0.7388], ["O", 0.9025, 0.7369, 0.758], ["N", 0.4183, 0.159, 0.9247], ["O", 0.696, 0.3593, 0.8576], ["Si", 0.0107, 0.8534, 0.9491], ["O", 0.8395, 0.8693, 0.7967], ["Zr", 0.7518, 0.7886, 0.9288], ["O", 0.186, 0.3811, 0.8041], ["O", 0.6487, 0.1193, 0.7089], ["Si", 0.0297, 0.1673, 0.7305], ["O", 0.0104, 0.5521, 0.6376], ["O", 0.8575, 0.1815, 0.9599], ["Zr", 0.994, 0.1527, 0.9364], ["O", 0.8084, 0.998, 0.9119], ["O", 0.1345, 0.8321, 0.9612], ["Si", 0.2423, 0.3965, 0.771], ["Zr", 0.7326, 0.9924, 0.7188], ["Si", 0.8341, 0.4824, 0.6496], ["O", 0.6288, 0.8972, 0.8131], ["O", 0.2699, 0.6174, 0.6382], ["N", 0.9465, 0.4859, 0.8925], ["O", 0.1414, 0.2473, 0.7552], ["Si", 0.0735, 0.4459, 0.8916], ["Si", 0.4563, 0.7654, 0.8832], ["O", 0.8973, 0.6661, 0.8112], ["Si", 0.522, 0.4687, 0.794], ["O", 0.6441, 0.2577, 0.9588], ["O", 0.6454, 0.3739, 0.7292], ["Zr", 0.6977, 0.168, 0.6665], ["O", 0.1256, 0.6703, 0.79], ["Si", 0.8433, 0.0198, 0.6479], ["N", 0.9337, 0.441, 0.8212], ["Zr", 0.3, 0.1431, 0.8905], ["O", 0.8808, 0.1251, 0.8001], ["Si", 0.1962, 0.8413, 0.702], ["O", 0.2378, 0.9509, 0.8698], ["O", 0.3996, 0.4233, 0.7706], ["Zr", 0.9987, 0.2964, 0.8233], ["Si", 0.6607, 0.9868, 0.9011], ["N", 0.015, 0.0062, 0.9601], ["Zr", 0.1439, 0.6337, 0.7496], ["O", 0.6504, 0.1201, 0.9149], ["Si", 0.2696, 0.8356, 0.8542], ["O", 0.9842, 0.2982, 0.9106], ["O", 0.7859, 0.6185, 0.6993], ["Si", 0.7651, 0.9645, 0.7921], ["O", 0.94, 0.1678, 0.8584], ["O", 0.2808, 0.422, 0.6784], ["O", 0.145, 0.4303, 0.8624], ["O", 0.8508, 0.732, 0.9628], ["Si", 0.0132, 0.6144, 0.8153], ["O", 0.6402, 0.8258, 0.9636], ["O", 0.9497, 0.4783, 0.961], ["O", 0.297, 0.1145, 0.639], ["Zr", 0.7043, 0.3162, 0.8155], ["Si", 0.3442, 0.9994, 0.651], ["O", 0.5572, 0.3477, 0.8002], ["Si", 0.6829, 0.4472, 0.699], ["N", 0.7832, 0.3911, 0.6808], ["O", 0.1048, 0.1305, 0.9002], ["O", 0.9071, 0.2078, 0.7293], ["N", 0.5877, 0.9244, 0.8687], ["O", 0.2343, 0.8327, 0.7346], ["Si", 0.2695, 0.5009, 0.9412], ["N", 0.4889, 0.578, 0.6364], ["O", 0.1538, 0.3597, 0.9607], ["Zr", 0.7869, 0.3109, 0.7374], ["O", 0.4251, 0.3436, 0.8824], ["Si", 0.5326, 0.1159, 0.9395], ["O", 0.2367, 0.5213, 0.7545], ["N", 0.7973, 0.6094, 0.6395], ["N", 0.5373, 0.8245, 0.9158], ["O", 0.6993, 0.9481, 0.7605], ["Zr", 0.5296, 0.4165, 0.9254], ["Si", 0.3244, 0.5004, 0.6487], ["Zr", 0.8432, 0.3517, 0.9315], ["O", 0.4351, 0.6206, 0.8724], ["O", 0.1088, 0.7229, 0.8434], ["O", 0.1987, 0.2043, 0.8518], ["Si", 0.795, 0.4711, 0.8802], ["O", 0.1101, 0.1754, 0.7009], ["Si", 0.0429, 0.1109, 0.866], ["O", 0.308, 0.7636, 0.88], ["Zr", 0.8899, 0.8036, 0.7204], ["O", 0.2197, 0.8328, 0.6361], ["N", 0.487, 0.9662, 0.9594], ["Zr", 0.3398, 0.4306, 0.8549], ["Zr", 0.1849, 0.2066, 0.6636], ["O", 0.7613, 0.3402, 0.6294], ["O", 0.3169, 0.9826, 0.6846], ["O", 0.713, 0.4187, 0.9118], ["Si", 0.4907, 0.8151, 0.9503], ["O", 0.7145, 0.8046, 0.6998], ["N", 0.8111, 0.0714, 0.6786], ["Zr", 0.9916, 0.7957, 0.8742], ["O", 0.4657, 0.4989, 0.8235], ["O", 0.1964, 0.5354, 0.915], ["Si", 0.1644, 0.6719, 0.6533], ["O", 0.6361, 0.6175, 0.912], ["O", 0.5616, 0.4477, 0.6792], ["Si", 0.825, 0.7214, 0.7881], ["O", 0.2146, 0.354, 0.6307], ["N", 0.3563, 0.6547, 0.9606], ["O", 0.0623, 0.8658, 0.6993], ["N", 0.1693, 0.6909, 0.6871], ["N", 0.9605, 0.8286, 0.9148], ["O", 0.6316, 0.1258, 0.8293], ["N", 0.5053, 0.0434, 0.6405], ["Si", 0.5652, 0.964, 0.8345], ["O", 0.747, 0.2679, 0.7761], ["O", 0.8194, 0.6222, 0.8699], ["O", 0.7852, 0.1111, 0.6296]]}, "definitions": "The barrier for holes is the channel's valence edge less the insulator's, and that for electrons is the insulator's conduction edge less the channel's. By our own rule, the glass's valence edge passes over one filled level for every 20 anions, which in oxides usually puts it 0.2 to 0.7 eV under the highest, and with nitrogen can put it further. Its conduction edge passes over up to as many empty levels that are spread over fewer than ten atoms.", "run_times": ["r²SCAN and HSE06 on the channel's crystal (4 atoms): 11 s on 16 vCPUs (Intel Xeon).", "melt, quench and vibrations of the glass with PET-MAD, 6 runs (113 atoms): 2,945 to 4,755 s each on 4 vCPUs (AMD EPYC).", "r²SCAN relaxation of the glass in the DFT code, 6 runs (113 atoms): 124 to 334 s each on 16 vCPUs (AMD EPYC, Intel Xeon).", "levels of the glass in the DFT code, once with HSE06 and twice with dielectric-dependent PBE0, 6 runs (113 atoms): 223 to 421 s each on 16 vCPUs (AMD EPYC, Intel Xeon).", "melt and quench of the insulator on the channel with PET-MAD, 10 runs (289 atoms): 1,328 to 1,519 s each on 16 vCPUs (AMD EPYC).", "r²SCAN relaxation of the stack in the DFT code, 10 runs (379 atoms): 303 to 977 s each on 16 vCPUs (AMD EPYC, Intel Xeon)."]}